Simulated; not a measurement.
{"material": "amorphous Zr₀.₇Ta₀.₃O₂.₁₅ on SiGe₃", "family": "amorphous insulators on silicon, germanium and other cubic channels", "design": {"channel": "SiGe3", "host": "Zr", "guest": "Ta", "share": 0.3, "nitrogen": 0}, "what": "one periodic stack of amorphous Zr₀.₇Ta₀.₃O₂.₁₅ and SiGe₃(001), with two interfaces", "formula": "Ta12Zr28Ge64O102Si24", "method": "A stack is periodic, with two abrupt interfaces on SiGe₃(001), and has no native oxide, interlayer, hydrogen or fixed charge. The insulator has just enough extra anions to take the electrons of the faces' cut bonds. The channel is an unstrained, ordered cell of eight atoms, and not a random alloy. The insulator was melted and quenched between the faces by the learned potential PET-MAD, with every mass set to 25 u, under restraints that keep the channel whole, its back bonds free of anions, the anions apart and the film unpolarised. Then r²SCAN relaxed it for up to about eight steps at one k-point, with the channel's inner planes held, and lined up the two sides by the potentials at their atoms. The insulator's edges are medians over 6 cells of the glass alone, which PET-MAD quenched and r²SCAN relaxed. They are from PBE0 with 1/ε∞ of exact exchange, in one snapshot of PET-MAD's zero-point and 300 K vibrations. The channel's edges are HSE06's at r²SCAN's lattice, with the valence edge raised as spin–orbit coupling raises r²SCAN's. The code is our DFT code, but for the channel's lattice and spin–orbit shift and the glass's ε∞, which are VASP's.", "check_against_measurements": {"summary": "This method failed its check, against internal photoemission from one group on 12 channels and photoemission from seven groups on silicon. Between channels, a change in the insulator's conduction edge over the channel's valence edge was 0.68 eV off (root mean square), where 0.5 was allowed and predicting no change gives 0.70. A change of insulator was 0.69 eV off for electrons, against 0.64, and 0.87 for holes, against 0.92. Without silica, both were about twice as far off as predicting no change. Against internal photoemission, the conduction edges of insulators other than silica lay 0.5 eV too low on silicon, on average, and 0.5 eV too high on germanium. Barriers for holes were 0.7 eV too high on average, and Al₂O₃'s and HfO₂'s on silicon 0.9 to 2.3 eV too high. Nine of the alloy channels weren't compared, SiGe among them. The channel's gap, which the barrier for electrons subtracts, is unchecked, as are the density, the permittivity and the bonds.", "properties": {}}, "caveats": ["The potential feels no long-range field, and it sets where the ions near the interface end up, and so the interface's dipole. Melting eight pairs again in r²SCAN moved their mean barriers by up to 0.7 eV, and the standard errors leave that out.", "A stack has a gap if r²SCAN gives it over 0.3 eV at its one k-point. The others are averaged in, and the mean is unsound if they are the majority.", "By our own rule, a cell is partly crystallised if its cations' strongest Bragg peak is over half a perfect crystal's. Glassy ones have 0.15 to 0.4 of it, and some lie between.", "The hybrid's gaps of these glasses can miss those of real films by about 2 eV either way. Silica's is 9.9 eV against a measured 8.9 (Afanas'ev and Stesmans, 2000)."], "this_stack": {"electron_barrier_ev": 1.495, "hole_barrier_ev": 3.305, "r2scan_gap_at_one_k_point_ev": 1.141}, "mean_of_all_stacks": {"electron_barrier_ev": 1.738, "hole_barrier_ev": 3.062, "percent_with_a_gap": 90.0}, "partly_crystallised": false, "strongest_bragg_peak_of_the_cations": 0.211, "mean_atom_of_the_channel_faces": {"bonds_to_insulator_anions": 2.0, "bonds_to_insulator_cations": 0.0, "bonds_along_the_face": 0.0, "share_with_under_four_bonds": 0.0}, "largest_force_left_ev_angstrom": 0.066, "quench_ps": 13.8, "structure_from_learned_potential": {"lattice_angstrom": [[11.229, 0.0, 0.0], [0.0, 11.229, 0.0], [0.0, 0.0, 32.337]], "sites_fractional": [["Ge", 0.0078, 0.9559, 0.4366], ["Ge", 0.2711, 0.2638, 0.4307], ["Ge", 0.9928, 0.4862, 0.4288], ["Ge", 0.2678, 0.7599, 0.4383], ["Ge", 0.4721, 0.9827, 0.4337], ["Ge", 0.7918, 0.2711, 0.4284], ["Ge", 0.5036, 0.4564, 0.4342], ["Ge", 0.7602, 0.7808, 0.4401], ["Ge", 0.3677, 0.1165, 0.3877], ["Ge", 0.3844, 0.6152, 0.3967], ["Ge", 0.8943, 0.1095, 0.3936], ["Ge", 0.8619, 0.6262, 0.3936], ["Si", 0.1328, 0.3764, 0.3878], ["Si", 0.1332, 0.8573, 0.3882], ["Si", 0.638, 0.3652, 0.386], ["Si", 0.6265, 0.8822, 0.3927], ["Si", 0.2437, 0.9934, 0.3467], ["Si", 0.2544, 0.5033, 0.3486], ["Si", 0.7513, 0.0016, 0.3496], ["Si", 0.7488, 0.5017, 0.3471], ["Ge", 0.005, 0.2479, 0.3481], ["Ge", 0.9949, 0.7434, 0.3482], ["Ge", 0.4998, 0.245, 0.3471], ["Ge", 0.5037, 0.7498, 0.3507], ["Ge", 0.1264, 0.1236, 0.3038], ["Ge", 0.3736, 0.3764, 0.3038], ["Ge", 0.1264, 0.6236, 0.3038], ["Ge", 0.3736, 0.8764, 0.3038], ["Ge", 0.6264, 0.1236, 0.3038], ["Ge", 0.8736, 0.3764, 0.3038], ["Ge", 0.6264, 0.6236, 0.3038], ["Ge", 0.8736, 0.8764, 0.3038], ["Ge", 0.0014, 0.9986, 0.2595], ["Ge", 0.2486, 0.2514, 0.2595], ["Ge", 0.0014, 0.4986, 0.2595], ["Ge", 0.2486, 0.7514, 0.2595], ["Ge", 0.5014, 0.9986, 0.2595], ["Ge", 0.7486, 0.2514, 0.2595], ["Ge", 0.5014, 0.4986, 0.2595], ["Ge", 0.7486, 0.7514, 0.2595], ["Ge", 0.3736, 0.1236, 0.2161], ["Ge", 0.3736, 0.6236, 0.2161], ["Ge", 0.8736, 0.1236, 0.2161], ["Ge", 0.8736, 0.6236, 0.2161], ["Si", 0.1264, 0.3764, 0.2161], ["Si", 0.1264, 0.8764, 0.2161], ["Si", 0.6264, 0.3764, 0.2161], ["Si", 0.6264, 0.8764, 0.2161], ["Si", 0.2486, 0.9986, 0.1736], ["Si", 0.2486, 0.4986, 0.1736], ["Si", 0.7486, 0.9986, 0.1736], ["Si", 0.7486, 0.4986, 0.1736], ["Ge", 0.0014, 0.2514, 0.1736], ["Ge", 0.0014, 0.7514, 0.1736], ["Ge", 0.5014, 0.2514, 0.1736], ["Ge", 0.5014, 0.7514, 0.1736], ["Ge", 0.1264, 0.1236, 0.1302], ["Ge", 0.3736, 0.3764, 0.1302], ["Ge", 0.1264, 0.6236, 0.1302], ["Ge", 0.3736, 0.8764, 0.1302], ["Ge", 0.6264, 0.1236, 0.1302], ["Ge", 0.8736, 0.3764, 0.1302], ["Ge", 0.6264, 0.6236, 0.1302], ["Ge", 0.8736, 0.8764, 0.1302], ["Ge", 0.0054, 0.9951, 0.0851], ["Ge", 0.2522, 0.2476, 0.085], ["Ge", 0.0022, 0.4975, 0.0869], ["Ge", 0.2596, 0.7428, 0.0849], ["Ge", 0.5037, 0.9966, 0.0865], ["Ge", 0.7526, 0.2488, 0.085], ["Ge", 0.5029, 0.4978, 0.0845], ["Ge", 0.7507, 0.7524, 0.0846], ["Ge", 0.3754, 0.1161, 0.0425], ["Ge", 0.3807, 0.612, 0.0367], ["Ge", 0.8787, 0.1174, 0.0418], ["Ge", 0.8765, 0.6214, 0.0433], ["Si", 0.1297, 0.3762, 0.0442], ["Si", 0.1404, 0.8761, 0.0448], ["Si", 0.6337, 0.3819, 0.0424], ["Si", 0.6345, 0.8854, 0.042], ["Si", 0.2807, 0.9679, 0.9997], ["Si", 0.2233, 0.5067, 0.9975], ["Si", 0.7334, 0.0288, 0.998], ["Si", 0.7802, 0.4775, 0.0002], ["Ge", 0.9897, 0.2654, 0.0013], ["Ge", 0.0331, 0.7289, 0.0061], ["Ge", 0.5205, 0.2349, 0.0039], ["Ge", 0.5022, 0.767, 0.9991], ["Zr", 0.8212, 0.4042, 0.8196], ["O", 0.8684, 0.1032, 0.781], ["O", 0.1313, 0.6133, 0.9873], ["O", 0.6292, 0.0378, 0.795], ["O", 0.0428, 0.5038, 0.7132], ["Zr", 0.7195, 0.8409, 0.5451], ["O", 0.2089, 0.2683, 0.7884], ["O", 0.3724, 0.7155, 0.6568], ["Ta", 0.8412, 0.2232, 0.7398], ["O", 0.996, 0.7937, 0.9593], ["Ta", 0.3984, 0.4917, 0.8008], ["O", 0.8124, 0.9508, 0.8689], ["Zr", 0.9392, 0.8542, 0.9065], ["O", 0.8629, 0.4433, 0.8757], ["O", 0.5067, 0.0635, 0.478], ["O", 0.2766, 0.5066, 0.7637], ["O", 0.4888, 0.8091, 0.7704], ["O", 0.2204, 0.8, 0.8105], ["O", 0.1394, 0.0722, 0.5523], ["O", 0.7789, 0.9746, 0.9551], ["Zr", 0.2214, 0.2835, 0.5341], ["O", 0.6777, 0.1871, 0.7272], ["Ta", 0.9739, 0.0658, 0.5671], ["Zr", 0.8843, 0.7868, 0.7389], ["O", 0.9145, 0.2185, 0.5646], ["O", 0.6892, 0.7702, 0.4881], ["O", 0.3655, 0.8787, 0.4545], ["O", 0.731, 0.7861, 0.7801], ["O", 0.0127, 0.868, 0.7018], ["O", 0.2982, 0.7723, 0.7277], ["O", 0.2502, 0.4285, 0.9563], ["O", 0.3714, 0.8579, 0.9956], ["O", 0.1424, 0.2973, 0.7175], ["O", 0.5549, 0.7545, 0.947], ["O", 0.2859, 0.4443, 0.5247], ["Zr", 0.2729, 0.095, 0.6077], ["O", 0.2436, 0.014, 0.9544], ["O", 0.9703, 0.3807, 0.6394], ["Zr", 0.2914, 0.1949, 0.837], ["O", 0.9863, 0.0433, 0.6234], ["O", 0.8352, 0.7211, 0.5678], ["O", 0.8809, 0.5928, 0.6338], ["O", 0.4601, 0.3344, 0.7988], ["O", 0.8145, 0.378, 0.709], ["O", 0.0742, 0.8441, 0.5642], ["O", 0.2224, 0.4747, 0.644], ["Ta", 0.0706, 0.7152, 0.8288], ["O", 0.1606, 0.0797, 0.8543], ["O", 0.427, 0.5121, 0.6071], ["O", 0.5773, 0.2535, 0.5451], ["O", 0.5235, 0.9908, 0.9398], ["Zr", 0.3214, 0.8925, 0.7736], ["O", 0.4534, 0.075, 0.6294], ["O", 0.5167, 0.0078, 0.7138], ["O", 0.0351, 0.5688, 0.5701], ["O", 0.78, 0.7676, 0.9187], ["O", 0.8783, 0.3753, 0.9932], ["Zr", 0.1409, 0.3262, 0.6543], ["O", 0.7071, 0.2665, 0.8069], ["O", 0.7822, 0.4253, 0.5489], ["O", 0.3957, 0.3496, 0.448], ["O", 0.9231, 0.1478, 0.6993], ["Zr", 0.6208, 0.6729, 0.8121], ["O", 0.4626, 0.2527, 0.9515], ["O", 0.3453, 0.9663, 0.5523], ["O", 0.0767, 0.5583, 0.8087], ["O", 0.136, 0.7035, 0.6431], ["O", 0.4558, 0.5074, 0.694], ["Zr", 0.778, 0.0964, 0.8336], ["Ta", 0.0492, 0.1726, 0.8955], ["Ta", 0.671, 0.3488, 0.5149], ["O", 0.7033, 0.0608, 0.6532], ["O", 0.6666, 0.5311, 0.6452], ["Ta", 0.5263, 0.4493, 0.6473], ["O", 0.1015, 0.8262, 0.8765], ["O", 0.2555, 0.1784, 0.6658], ["O", 0.0652, 0.3825, 0.5306], ["Zr", 0.1585, 0.562, 0.5221], ["O", 0.2154, 0.2115, 0.4775], ["O", 0.6366, 0.1071, 0.881], ["Zr", 0.229, 0.9427, 0.897], ["O", 0.0704, 0.5575, 0.468], ["O", 0.8381, 0.6391, 0.7108], ["O", 0.6193, 0.9843, 0.5561], ["O", 0.7888, 0.9288, 0.7203], ["O", 0.6237, 0.7673, 0.5942], ["O", 0.1592, 0.2549, 0.5981], ["O", 0.6073, 0.7577, 0.6942], ["O", 0.4429, 0.2187, 0.7196], ["O", 0.6462, 0.1431, 0.99], ["Zr", 0.1839, 0.842, 0.6817], ["Ta", 0.9013, 0.4993, 0.6834], ["O", 0.9429, 0.3405, 0.777], ["O", 0.9155, 0.1965, 0.8624], ["Zr", 0.8674, 0.9937, 0.6667], ["Ta", 0.336, 0.3948, 0.9051], ["Zr", 0.4892, 0.0794, 0.5386], ["O", 0.2998, 0.4506, 0.8512], ["O", 0.5195, 0.5742, 0.7674], ["Zr", 0.1987, 0.8972, 0.5259], ["O", 0.7496, 0.5487, 0.8007], ["O", 0.036, 0.0153, 0.9146], ["Ta", 0.2849, 0.6178, 0.6211], ["Ta", 0.5555, 0.1231, 0.67], ["O", 0.3303, 0.7995, 0.9001], ["O", 0.8596, 0.9651, 0.5461], ["O", 0.3583, 0.1969, 0.5626], ["Zr", 0.7943, 0.5917, 0.9008], ["O", 0.44, 0.6278, 0.8351], ["O", 0.5859, 0.4602, 0.4825], ["O", 0.4256, 0.2701, 0.8768], ["O", 0.2256, 0.9452, 0.6377], ["Zr", 0.4674, 0.6932, 0.8947], ["O", 0.0205, 0.2363, 0.9484], ["O", 0.4345, 0.5211, 0.9159], ["O", 0.0988, 0.9696, 0.48], ["O", 0.8863, 0.8685, 0.4543], ["O", 0.1921, 0.2763, 0.8893], ["O", 0.2557, 0.666, 0.5677], ["Zr", 0.5448, 0.191, 0.7719], ["Zr", 0.6286, 0.9122, 0.7487], ["O", 0.7283, 0.2352, 0.4776], ["Zr", 0.6634, 0.9017, 0.9082], ["O", 0.3752, 0.0911, 0.7885], ["Zr", 0.7165, 0.7095, 0.6383], ["Zr", 0.9443, 0.4008, 0.5742], ["O", 0.2286, 0.9933, 0.7316], ["Zr", 0.459, 0.6826, 0.7139], ["O", 0.743, 0.5337, 0.9568], ["O", 0.5621, 0.2868, 0.65], ["Zr", 0.9835, 0.7238, 0.5985], ["O", 0.8546, 0.8302, 0.6402], ["Ta", 0.4948, 0.1262, 0.9095], ["O", 0.6442, 0.5988, 0.8715], ["O", 0.8886, 0.3812, 0.4499], ["O", 0.5774, 0.8135, 0.8619], ["O", 0.2169, 0.7334, 0.4902], ["O", 0.3753, 0.0509, 0.8762], ["O", 0.9393, 0.6887, 0.8688], ["Zr", 0.2713, 0.1696, 0.7303], ["O", 0.9832, 0.7922, 0.7899], ["Zr", 0.1121, 0.4185, 0.7651]]}, "structure_after_r2scan": {"lattice_angstrom": [[11.229, 0.0, 0.0], [0.0, 11.229, 0.0], [0.0, 0.0, 32.337]], "sites_fractional": [["Ge", 0.9941, 0.9652, 0.4414], ["Ge", 0.2642, 0.2705, 0.429], ["Ge", 0.9859, 0.492, 0.4268], ["Ge", 0.2626, 0.7731, 0.437], ["Ge", 0.4708, 0.9905, 0.4346], ["Ge", 0.7849, 0.2797, 0.4276], ["Ge", 0.4963, 0.4618, 0.4351], ["Ge", 0.7514, 0.7823, 0.4361], ["Ge", 0.3659, 0.122, 0.3883], ["Ge", 0.379, 0.6215, 0.398], ["Ge", 0.8875, 0.1156, 0.3953], ["Ge", 0.8572, 0.6297, 0.3919], ["Si", 0.1272, 0.3816, 0.3872], ["Si", 0.1262, 0.8728, 0.391], ["Si", 0.6318, 0.3733, 0.3863], ["Si", 0.6218, 0.8897, 0.3916], ["Si", 0.2441, 0.9964, 0.3467], ["Si", 0.2542, 0.5048, 0.3484], ["Si", 0.7514, 0.0043, 0.3489], ["Si", 0.7477, 0.5024, 0.346], ["Ge", 0.0036, 0.2478, 0.348], ["Ge", 0.9966, 0.749, 0.3489], ["Ge", 0.5001, 0.2471, 0.3469], ["Ge", 0.5019, 0.7516, 0.3504], ["Ge", 0.1264, 0.1236, 0.3038], ["Ge", 0.3736, 0.3764, 0.3038], ["Ge", 0.1264, 0.6236, 0.3038], ["Ge", 0.3736, 0.8764, 0.3038], ["Ge", 0.6264, 0.1236, 0.3038], ["Ge", 0.8736, 0.3764, 0.3038], ["Ge", 0.6264, 0.6236, 0.3038], ["Ge", 0.8736, 0.8764, 0.3038], ["Ge", 0.0014, 0.9986, 0.2595], ["Ge", 0.2486, 0.2514, 0.2595], ["Ge", 0.0014, 0.4986, 0.2595], ["Ge", 0.2486, 0.7514, 0.2595], ["Ge", 0.5014, 0.9986, 0.2595], ["Ge", 0.7486, 0.2514, 0.2595], ["Ge", 0.5014, 0.4986, 0.2595], ["Ge", 0.7486, 0.7514, 0.2595], ["Ge", 0.3736, 0.1236, 0.2161], ["Ge", 0.3736, 0.6236, 0.2161], ["Ge", 0.8736, 0.1236, 0.2161], ["Ge", 0.8736, 0.6236, 0.2161], ["Si", 0.1264, 0.3764, 0.2161], ["Si", 0.1264, 0.8764, 0.2161], ["Si", 0.6264, 0.3764, 0.2161], ["Si", 0.6264, 0.8764, 0.2161], ["Si", 0.2486, 0.9986, 0.1736], ["Si", 0.2486, 0.4986, 0.1736], ["Si", 0.7486, 0.9986, 0.1736], ["Si", 0.7486, 0.4986, 0.1736], ["Ge", 0.0014, 0.2514, 0.1736], ["Ge", 0.0014, 0.7514, 0.1736], ["Ge", 0.5014, 0.2514, 0.1736], ["Ge", 0.5014, 0.7514, 0.1736], ["Ge", 0.1264, 0.1236, 0.1302], ["Ge", 0.3736, 0.3764, 0.1302], ["Ge", 0.1264, 0.6236, 0.1302], ["Ge", 0.3736, 0.8764, 0.1302], ["Ge", 0.6264, 0.1236, 0.1302], ["Ge", 0.8736, 0.3764, 0.1302], ["Ge", 0.6264, 0.6236, 0.1302], ["Ge", 0.8736, 0.8764, 0.1302], ["Ge", 0.0035, 0.9973, 0.0854], ["Ge", 0.2492, 0.2495, 0.0847], ["Ge", 0.9986, 0.4997, 0.0868], ["Ge", 0.2562, 0.7447, 0.0843], ["Ge", 0.5006, 0.9983, 0.0855], ["Ge", 0.7518, 0.2487, 0.0848], ["Ge", 0.4996, 0.4991, 0.0843], ["Ge", 0.7478, 0.7536, 0.0849], ["Ge", 0.3695, 0.1176, 0.0407], ["Ge", 0.3741, 0.612, 0.0352], ["Ge", 0.877, 0.1169, 0.0401], ["Ge", 0.8709, 0.6227, 0.0428], ["Si", 0.1221, 0.3764, 0.0435], ["Si", 0.1333, 0.8767, 0.0439], ["Si", 0.6295, 0.3807, 0.0424], ["Si", 0.6301, 0.8826, 0.0406], ["Si", 0.2701, 0.97, 0.9985], ["Si", 0.2106, 0.5098, 0.9974], ["Si", 0.7315, 0.0239, 0.9973], ["Si", 0.7701, 0.4814, 0.0003], ["Ge", 0.9786, 0.2723, 0.9999], ["Ge", 0.0239, 0.7321, 0.0052], ["Ge", 0.522, 0.2309, 0.0044], ["Ge", 0.4905, 0.7709, 0.9982], ["Zr", 0.794, 0.4103, 0.8183], ["O", 0.8398, 0.1146, 0.7762], ["O", 0.1237, 0.6193, 0.9851], ["O", 0.6037, 0.0483, 0.7902], ["O", 0.0107, 0.5231, 0.7099], ["Zr", 0.7025, 0.8349, 0.5401], ["O", 0.1801, 0.2836, 0.7846], ["O", 0.3338, 0.7424, 0.6564], ["Ta", 0.8169, 0.2375, 0.7358], ["O", 0.9765, 0.7942, 0.9583], ["Ta", 0.3732, 0.5027, 0.7977], ["O", 0.7877, 0.9617, 0.8663], ["Zr", 0.9152, 0.8662, 0.9081], ["O", 0.8408, 0.4559, 0.8733], ["O", 0.4989, 0.0675, 0.4807], ["O", 0.2526, 0.5219, 0.7601], ["O", 0.4496, 0.8284, 0.767], ["O", 0.1891, 0.824, 0.8103], ["O", 0.1378, 0.0767, 0.5562], ["O", 0.7706, 0.9767, 0.952], ["Zr", 0.217, 0.3055, 0.5301], ["O", 0.6515, 0.2116, 0.7239], ["Ta", 0.9611, 0.0515, 0.5522], ["Zr", 0.8573, 0.8066, 0.736], ["O", 0.9231, 0.2123, 0.5454], ["O", 0.669, 0.7746, 0.4824], ["O", 0.3639, 0.8859, 0.4541], ["O", 0.701, 0.7988, 0.7764], ["O", 0.979, 0.889, 0.6958], ["O", 0.2553, 0.7873, 0.7275], ["O", 0.2282, 0.4288, 0.9555], ["O", 0.3611, 0.8613, 0.9926], ["O", 0.1179, 0.3218, 0.7131], ["O", 0.5341, 0.762, 0.9445], ["O", 0.2762, 0.4713, 0.525], ["Zr", 0.2536, 0.1093, 0.605], ["O", 0.226, 0.0155, 0.9535], ["O", 0.9469, 0.4041, 0.6356], ["Zr", 0.2624, 0.2104, 0.8342], ["O", 0.941, 0.0601, 0.6107], ["O", 0.8415, 0.7263, 0.5487], ["O", 0.8464, 0.6173, 0.6302], ["O", 0.431, 0.3432, 0.798], ["O", 0.7924, 0.3942, 0.7057], ["O", 0.0417, 0.871, 0.566], ["O", 0.2065, 0.4989, 0.6398], ["Ta", 0.0395, 0.7335, 0.8271], ["O", 0.1326, 0.0951, 0.8513], ["O", 0.41, 0.554, 0.605], ["O", 0.5738, 0.2513, 0.5465], ["O", 0.5041, 0.0011, 0.9362], ["Zr", 0.2862, 0.9142, 0.7718], ["O", 0.4346, 0.0891, 0.627], ["O", 0.4962, 0.0373, 0.7125], ["O", 0.0287, 0.5714, 0.5692], ["O", 0.7556, 0.7766, 0.9162], ["O", 0.8678, 0.3811, 0.9899], ["Zr", 0.1184, 0.3539, 0.65], ["O", 0.6783, 0.275, 0.8051], ["O", 0.7823, 0.4184, 0.5479], ["O", 0.3868, 0.3559, 0.4485], ["O", 0.8959, 0.1615, 0.6947], ["Zr", 0.5989, 0.6809, 0.8107], ["O", 0.4679, 0.2519, 0.9523], ["O", 0.3358, 0.9717, 0.5554], ["O", 0.0502, 0.579, 0.8045], ["O", 0.1069, 0.7217, 0.6394], ["O", 0.4178, 0.5273, 0.6914], ["Zr", 0.7496, 0.1031, 0.8296], ["Ta", 0.0193, 0.1852, 0.8921], ["Ta", 0.6639, 0.3491, 0.5152], ["O", 0.68, 0.0875, 0.6499], ["O", 0.6428, 0.5464, 0.652], ["Ta", 0.4975, 0.4753, 0.6458], ["O", 0.075, 0.8378, 0.8762], ["O", 0.2248, 0.2028, 0.6603], ["O", 0.0597, 0.4022, 0.5188], ["Zr", 0.1416, 0.5802, 0.5183], ["O", 0.2083, 0.2197, 0.4765], ["O", 0.6102, 0.1211, 0.8764], ["Zr", 0.2041, 0.9559, 0.8948], ["O", 0.0664, 0.5768, 0.4624], ["O", 0.811, 0.6626, 0.706], ["O", 0.5981, 0.9728, 0.5586], ["O", 0.7514, 0.9312, 0.711], ["O", 0.6242, 0.7457, 0.5909], ["O", 0.1248, 0.2961, 0.5902], ["O", 0.5623, 0.7758, 0.6941], ["O", 0.4115, 0.2403, 0.7174], ["O", 0.6447, 0.1375, 0.9908], ["Zr", 0.1542, 0.8591, 0.6787], ["Ta", 0.872, 0.5156, 0.6785], ["O", 0.9163, 0.3538, 0.774], ["O", 0.8835, 0.208, 0.8595], ["Zr", 0.8457, 0.0089, 0.6582], ["Ta", 0.2944, 0.415, 0.9004], ["Zr", 0.4813, 0.0831, 0.5414], ["O", 0.265, 0.4695, 0.8456], ["O", 0.4923, 0.5892, 0.7646], ["Zr", 0.1898, 0.8961, 0.5331], ["O", 0.7212, 0.5545, 0.7984], ["O", 0.014, 0.0277, 0.9123], ["Ta", 0.2582, 0.647, 0.6174], ["Ta", 0.5337, 0.1474, 0.6669], ["O", 0.3085, 0.8152, 0.8964], ["O", 0.8273, 0.9698, 0.535], ["O", 0.3426, 0.2116, 0.5614], ["Zr", 0.771, 0.6001, 0.9009], ["O", 0.4204, 0.6359, 0.8331], ["O", 0.5776, 0.4624, 0.4836], ["O", 0.3884, 0.2887, 0.8795], ["O", 0.2021, 0.9629, 0.6358], ["Zr", 0.4433, 0.7059, 0.8928], ["O", 0.0027, 0.245, 0.9459], ["O", 0.3959, 0.5381, 0.9125], ["O", 0.0537, 0.9882, 0.4919], ["O", 0.8826, 0.8583, 0.4512], ["O", 0.153, 0.298, 0.8824], ["O", 0.2284, 0.7123, 0.5647], ["Zr", 0.5184, 0.2004, 0.7682], ["Zr", 0.5959, 0.9189, 0.7434], ["O", 0.7176, 0.2407, 0.476], ["Zr", 0.6422, 0.9122, 0.9057], ["O", 0.3437, 0.1058, 0.7857], ["Zr", 0.689, 0.7276, 0.6437], ["Zr", 0.952, 0.3842, 0.5661], ["O", 0.2002, 0.0129, 0.7269], ["Zr", 0.4153, 0.6977, 0.7151], ["O", 0.7275, 0.5417, 0.9577], ["O", 0.5261, 0.3106, 0.6467], ["Zr", 0.9526, 0.7272, 0.5927], ["O", 0.8226, 0.8477, 0.6297], ["Ta", 0.4732, 0.1384, 0.9076], ["O", 0.6217, 0.6072, 0.8707], ["O", 0.8823, 0.3886, 0.4494], ["O", 0.5578, 0.8225, 0.8596], ["O", 0.2011, 0.7541, 0.4881], ["O", 0.3468, 0.0701, 0.8744], ["O", 0.9127, 0.7007, 0.867], ["Zr", 0.2418, 0.1898, 0.7263], ["O", 0.953, 0.8137, 0.7883], ["Zr", 0.0845, 0.4375, 0.7618]]}, "definitions": "The barrier for holes is the channel's valence edge less the insulator's, and that for electrons is the insulator's conduction edge less the channel's. By our own rule, the glass's valence edge passes over one filled level for every 20 anions, which in oxides usually puts it 0.2 to 0.7 eV under the highest, and with nitrogen can put it further. Its conduction edge passes over up to as many empty levels that are spread over fewer than ten atoms.", "run_times": ["r²SCAN and HSE06 on the channel's crystal in our DFT code (8 atoms): 227 s on 16 vCPUs (AMD EPYC).", "melt, quench and vibrations of the glass with PET-MAD, 6 runs (104 atoms): 2,234 to 3,612 s each on 4 vCPUs (AMD EPYC).", "r²SCAN relaxation of the glass in our DFT code, 6 runs (104 atoms): 154 to 640 s each on 16 vCPUs (AMD EPYC, Intel Xeon).", "levels of the glass in our DFT code, once with HSE06 and twice with dielectric-dependent PBE0, 6 runs (104 atoms): 223 to 588 s each on 16 vCPUs (AMD EPYC, Intel Xeon).", "melt and quench of the insulator on the channel with PET-MAD, 10 runs (230 atoms): 1,165 to 2,558 s each on 16 vCPUs (AMD EPYC).", "r²SCAN relaxation of the stack in our DFT code, 10 runs (230 atoms): 184 to 433 s each on 16 vCPUs (AMD EPYC)."]}